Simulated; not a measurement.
{"formula": "La6NiTe2", "space_group": "P-62m", "property": "Bader charges", "method": {"name": "r²SCAN+rVV10, with Bader's analysis of the density", "program": "our DFT code", "known_error": "In our tests on over 100 crystals, our DFT code's and VASP's mean charges of an element differed by 0.01 e in the median, and by about 0.3 e at most, in perchlorates, where our DFT code's match a calculation with all the electrons."}, "notes": ["Sites are numbered by element in the order of the structure's list, and are given only where an element's atoms differ by 0.05 e or more.", "A Bader charge is not an oxidation state: in a salt it's usually smaller, and in an alloy it also counts how the atoms share the space.", "Our own script averages the atoms' charges, and gives any maximum of the density on a bond between two like atoms of a non-metal or metalloid to those atoms.", "Electrons between the atoms, as in an electride, count as an atom's unless the density has a maximum there.", "The values leave out spin–orbit coupling."], "caution": "The crystal's structure or ground state is in some doubt; see the notes after the results.", "structure": {"cell": {"a": 8.797, "c": 4.06}, "sites": [["La", "3f", 0.4205, 0, 0], ["La", "3g", 0.7631, 0, 0.5], ["Ni", "1a", 0, 0, 0], ["Te", "2d", "1/3", "2/3", 0.5]], "relaxed_in": "r²SCAN+rVV10", "starting_structure": "a calculated one from the Alexandria database"}, "values": {"mean_charges_e": {"La": 0.78, "Ni": -1.63, "Te": -1.52}, "charges_of_unlike_sites_e": {"La1": 0.81, "La2": 0.75}, "mean_basin_volumes_Å3": {"La": 28.7, "Ni": 25.7, "Te": 37.0}}, "ground_state": {"method": "r²SCAN+rVV10", "program": "our DFT code", "energy_above_hull_meV_per_atom": 16, "magnetic_order": "ferromagnetic"}, "notes_on_the_results": {"notes": ["The remaining notes are on the crystal's structure and ground state.", "DFT often gives a metal weak moments that the real one lacks, so this one's may not be real.", "In its magnetic order, a distortion shifts atoms by up to 0.03 Å, which is averaged out in the structure that is given."]}, "run_times": {"this_property": ["Our DFT code, r²SCAN+rVV10 single point with Bader charges (9 atoms, 432 k-points, spin-polarised): 3.5 min on 16 vCPUs (AMD EPYC)."]}}